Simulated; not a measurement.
{"formula": "Sc5Bi3N", "space_group": "P6_3/mcm", "property": "relaxed structure and formation energy", "method": {"name": "r²SCAN", "program": "dft", "known_error": "On compounds other than oxides and halides in our tests, it missed measured formation enthalpies by 0.06 eV per atom and volumes by 1.6% on average. Its competing phases and elements may have used any of our builds. Put on one zero, their energies agreed within 0.13 meV per atom in nine of ten, but about one magnetic run in fifty ended in another state."}, "notes": ["A learned potential took the relaxation's first steps, and DFT finished it. No distortion of lower symmetry was looked for, except any that an order of spins or orbitals brings, so the crystal may be unstable against one.", "The hull is built from a list of measured and predicted phases of these elements, in the same method. Most of those were relaxed by a learned potential and then loosely by DFT, which in a few left the potential's cell as it was.", "In our tests the cohesive energies of 22 transition metals missed by 0.4 eV per atom on average, and a compound carries its elements' errors in proportion.", "Without spin–orbit coupling, which lowers free atoms of Tl, Pb, Bi and Po, the cohesive energy is too high.", "The states at the Fermi level are averaged over about 0.1 eV.", "A label such as Sc1 counts that element's sites, in the structure's order.", "The formation energy is relative to hcp Sc (ferromagnetic in r²SCAN, unlike the real metal; the moments lower that metal by about 40 meV per Sc atom), rhombohedral Bi and N₂ molecules.", "Our list of phases has no other structure of this formula, so none was compared."], "caution": "Some of these results are doubtful; see the notes after them.", "values": {"formation_energy_eV_per_atom": -0.99, "energy_above_hull_meV_per_atom": 93, "cohesive_energy_eV_per_atom": 4.52, "band_gap_eV": 0.0, "states_at_fermi_level_per_eV_per_atom": 0.66, "unenhanced_sommerfeld_coefficient_mJ_per_K2_per_mol_of_atoms": 1.56, "density_g_per_cm3": 7.49, "volume_Å3_per_atom": 21.33, "magnetic_order": "antiferromagnetic", "kind_of_order_is_decided_in_this_method": false, "net_moment_μB_per_formula_unit": 0.0, "formation_energy_with_spin_orbit_eV_per_atom": -0.962, "band_gap_with_spin_orbit_eV": 0.0, "states_at_fermi_level_with_spin_orbit_per_eV_per_atom": 0.66, "dimensions_of_bonding": 3, "is_polar": false, "nearest_neighbours_Å": {"Sc–N": 2.3, "Sc–Bi": 2.97, "Sc–Sc": 2.98}, "neighbours": {"Sc1": "2 Sc at 2.98 Å and 6 Bi at 3.03 Å", "Sc2": "2 N at 2.30 Å (81° apart), 5 Bi (2 at 2.97, 2 at 3.43 and 1 at 3.45 Å) and 6 Sc (2 at 3.02 and 4 at 3.46 Å)", "Bi": "9 Sc (6 at 2.97 to 3.03 and 3 at 3.43 to 3.45 Å) and 2 Bi at 3.47 Å", "N": "6 Sc at 2.30 Å [NSc₆ octahedron, angles 82 to 98°]"}, "lowest_mixture_of_other_formulas": [{"formula": "Sc5Bi3", "space_group": "Pnma", "share_of_atoms": 0.444, "formation_energy_eV_per_atom": -0.711, "structure_is_from": "the Materials Project"}, {"formula": "ScBi", "space_group": "P6_3/mmc", "share_of_atoms": 0.333, "formation_energy_eV_per_atom": -0.85, "structure_is_from": "our own calculations"}, {"formula": "ScN", "space_group": "Fm-3m", "share_of_atoms": 0.222, "formation_energy_eV_per_atom": -2.18, "structure_is_from": "the Materials Project"}], "energy_above_that_mixture_meV_per_atom": 93}, "structure": {"cell": {"a": 8.617, "c": 5.969}, "sites": [["Sc", "4d", "1/3", "2/3", 0], ["Sc", "6g", 0.2023, 0, 0.25], ["Bi", "6g", 0.6026, 0, 0.25], ["N", "2b", 0, 0, 0]], "relaxed_in": "r²SCAN", "before_relaxation": {"source": "a calculated one from the Alexandria database", "space_group": "P6_3/mcm", "cell": {"a": 8.676, "c": 5.988}, "sites": [["Sc", "4d", "1/3", "2/3", 0], ["Sc", "6g", 0.2015, 0, 0.25], ["Bi", "6g", 0.6018, 0, 0.25], ["N", "2b", 0, 0, 0]]}}, "notes_on_the_results": {"notes": ["The values with spin–orbit coupling rest on a further run, with no atom moved and the spins started along c. All the others leave it out. In our tests on four compounds of Pb, formation energies lay 0.12 eV per atom below measured enthalpies on average without the coupling, and 0.03 below with it. The coupling's change in the states at the Fermi level is only rough, above all near a band's edge, since its tetrahedra aren't corrected for the bands' curvature.", "The magnetic order is undecided, since the lowest states are too close to rank with confidence. DFT often gives a metal weak moments that the real one lacks, so this one's may not be real."]}, "run_times": {"relaxation_and_ground_state": ["The learned potential PET-MAD, first guess at the structure, which DFT may not use (18 atoms): 8 s on 4 vCPUs (Intel Xeon).", "r²SCAN single point, 5 runs (18 atoms): from 15 s (96 k-points, light settings) to 1.8 min (96 k-points, spin-polarised, light settings) on 4 vCPUs (Intel Xeon), summing to 5.6 min.", "r²SCAN single point, 16 runs (spin-polarised): from 11 s (18 atoms, 96 k-points, light settings) to 4.1 min (36 atoms, 180 k-points) on 16 vCPUs (Intel Xeon), summing to 23 min.", "r²SCAN relaxation, 3 runs: from 41 s (18 atoms, 175 k-points, spin-polarised, 5 steps) to 3.2 min (36 atoms, 180 k-points, spin-polarised, 4 steps) on 16 vCPUs (Intel Xeon), summing to 4.8 min.", "r²SCAN single point with band energies (36 atoms, 180 k-points, bands at 48 k-points, spin-polarised): 6.7 min on 16 vCPUs (Intel Xeon).", "r²SCAN single point with density of states (36 atoms, 48 k-points, 384-point k-mesh for the density of states, spin-polarised): 2.4 min on 16 vCPUs (Intel Xeon).", "r²SCAN+SOC single point with density of states (36 atoms, 48 k-points, 384-point k-mesh for the density of states): 4.6 min on 16 vCPUs (Intel Xeon).", "Together these used 11 vCPU-hours."]}}